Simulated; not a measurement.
{"fragment": "CH3CHOH", "formula": "C2H5O", "covered_by": "(Cp)*, 3 in the cell, or 1.9 a nm²", "abbreviations": {"Cp": "cyclopentadienyl, C5H5"}, "face": "Rh(111)", "about": "Part of a network of reactions for the thermal atomic layer deposition of Rh on itself. The slab was cut from the crystal at rev-vdW-DF2's lattice (a = 3.811 Å), and is 6.6 Å thick, with its lowest 50% of atoms held. In rev-vdW-DF2's tests of this slab with Cl, CO and an adatom, a finer k-mesh than the energies' moved an energy of adsorption by up to 0.01 eV (0.6%), a wider cell (where the site was the same) by 0.04 eV (2.1%), and more held layers by 0.06 eV (3.0%), where the percentages are of those energies' mean size. The clean slab has no moment in rev-vdW-DF2, but r²SCAN+rVV10 has a magnetic state that is 3 meV an atom lower, which isn't used.", "method": "Plane-wave PAW DFT in our DFT code. rev-vdW-DF2 made the structures and vibrations, from starts that learned potentials proposed, and r²SCAN+rVV10, optB88-vdW and RPBE are single points on those structures. optB88-vdW is close kin to rev-vdW-DF2, so their agreement shows little. RPBE has no dispersion, so it binds large fragments too weakly, to the slab and to each other. A star marks what is adsorbed. Energies are electronic, with no zero-point energy unless they say so. PET-MAD ran with D3 dispersion. The slab is Rh100, with its lowest 50 atoms held, in a cell of 1.57 nm² by 25 Å, with a dipole correction. Its k-mesh is 2×2 shifted for structures and 3×3 for energies, which are extrapolated from a Gaussian smearing of 0.2 eV. Each energy had a search for lower electronic states. rev-vdW-DF2's also tested for a magnet, and the other methods have spin only where it found one. In a bond or a structure the slab's atoms are marked (s) and the layer's (l), and z is from the slab's highest atom under the layer alone. Atoms count as bonded within 1.22 times the sum of their covalent radii plus 0.1 Å, and hollows of different stacking aren't told apart. Wavenumbers are with the slab held still, so by the reduced mass the stretch of a bond to one of its atoms is too low, by up to about half where that atom is much the lighter. The layer is held still too, so the stretch of a heavy atom's bond to one of its light atoms can be several times too low. The layer's copies are spectators, and whatever the equation names is added to them. Every structure has that same count, which stay whole on the slab but are arranged anew, and its energy is taken against the layer alone, as its own search arranged it, which needn't be the lowest way. What is added can squeeze the spectators into the rest of a small cell, which can cost more than on a wide face at this coverage. Only a metal atom that is added, bare or in a complex, may bond to spectators, and not if one of its ligands is their like. Any other bond to one counts as another species, and so as another step. Whether such a layer would form, or last at a process's temperature, isn't tested here.", "the_layer_alone_in_rev-vdW-DF2": {"copies_by_their_bonds": {"C to 1 Rh (×5)": 3}}, "known_errors": ["Against 9 binding energies of H, O and small molecules on Ru, Rh and Ir, derived from measurements, the mean absolute error was 0.33 eV (29% of the mean size) in rev-vdW-DF2, 0.49 (43%) in r²SCAN+rVV10, 0.33 (29%) in optB88-vdW and 0.29 (25%) in RPBE. In rev-vdW-DF2, all of them were too strong. RPBE's error is mostly that of NH₃ and two alkanes, which it binds too weakly or not at all. In rev-vdW-DF2, 7 differences between them of over 0.2 eV (0.61 on average) were 25% off, and 100% had the right sign. So rev-vdW-DF2 missed our pass mark (0.2 eV and 25%, with differences under 50% off and 85% right in sign). Trends between faces are barely tested. No measured case had a halogen, a precursor or a large ligand, or was on Mo or a compound.", "That check is of clean faces. Among spectators only two values were checked, water's binding among O on Ru and CO's barrier to burning among O on Rh (with 0.44 of a layer, against the measured 0.5), and the mean absolute error was 0.18 eV (20% of the mean size) in rev-vdW-DF2, 0.33 (37%) in r²SCAN+rVV10, 0.18 (21%) in optB88-vdW and 0.27 (30%) in RPBE. These are too few for a pass.", "A lower arrangement may exist. A fragment that is no step's reactant has seldom had such a start.", "Of 161 random states and tops on covered faces, a search twice as long from another seed found one lower by over 0.1 eV for 29 (18%), by 1.12 eV at most, and only a higher one for 25. It found one for 1 of the 2 that had none.", "In 14 random cases with no spin in the narrower cells, VASP's r²SCAN+rVV10 gave the saddles' heights over their two ends within 0.008 eV of this program's on average (1.0% of their mean size), and 0.04 eV at worst."], "search": "The learned potential PET-MAD relaxed 73 starts, and then 32 changes to the lowest. Some were set aside, as it bonded to a spectator (6 starts); it broke up (2 starts); a spectator broke up (1 start). Another learned potential relaxed the lowest again. DFT relaxed 4 of the proposed structures.", "reaction": "2 CH4(g) + H2O(g) → CH3CHOH* + 2.5 H2(g)", "its_energy_eV": {"covered": {"rev-vdW-DF2": 1.42, "r²SCAN+rVV10": 1.45, "optB88-vdW": 1.34, "RPBE": 2.71, "range": "1.37 eV, 79% of their mean size (0.11 eV without RPBE)", "signs": "agree"}, "clean": {"rev-vdW-DF2": 1.3, "r²SCAN+rVV10": 1.3, "optB88-vdW": 1.25, "RPBE": 2.47}}, "rise_from_the_clean_face_eV": {"rev-vdW-DF2": 0.13, "r²SCAN+rVV10": 0.15, "optB88-vdW": 0.09, "RPBE": 0.25, "range": "0.16 eV, 103% of their mean size (0.06 eV without RPBE)", "signs": "agree"}, "in_rev-vdW-DF2": {"bonded": "C to 1 Rh; O to 1 Rh", "bonded_on_the_clean_face": "C to 1 Rh; O to 1 Rh", "bonds_to_the_slab_Å": {"C5–Rh(s)": [2.08], "O7–Rh(s)": [2.35]}, "own_bonds_Å": {"C1–H2": 1.11, "C1–H3": 1.1, "C1–H4": 1.11, "C1–C5": 1.51, "C5–H6": 1.1, "C5–O7": 1.46, "O7–H8": 0.99}, "bader_charge_e": -0.13, "bader_charges_e": {"C1": 0.03, "H2": -0.0, "H3": 0.01, "H4": -0.0, "C5": 0.31, "H6": 0.02, "O7": -1.01, "H8": 0.53}, "work_function_eV": {"the_layer_alone": 4.02, "with_it": 3.91}, "wavenumbers_cm-1": "58 95 111 223 242 262 421 487 561 774 891 993 1008 1087 1203 1304 1341 1396 1408 2872 2915 2933 2998 3341", "to_the_nearest_spectators_Å": ["H4–H(l) 2.50", "O7–H(l) 2.91", "H3–H(l) 3.20"], "structure_Å": "C1 0.00 0.00 2.77; H2 -0.29 -0.12 3.83; H3 1.07 0.27 2.71; H4 -0.58 0.84 2.34; C5 -0.26 -1.28 2.00; H6 0.27 -2.14 2.44; O7 -1.70 -1.54 2.10; H8 -1.83 -2.51 1.95; Rh(s) 0.30 -1.28 0.00; Rh(s) -2.35 -1.28 -0.14; H(l) -0.91 3.32 2.37; H(l) -4.23 -0.12 2.36; H(l) 3.68 2.08 2.37"}, "notes": ["Some of the clean face's values are from a cell of another width."], "run_times": ["a search for a fragment's layers with the learned potential PET-MAD (160 atoms): 1,438 s on 16 vCPUs (AMD EPYC).", "anneals by molecular dynamics, and relaxations with a learned potential, and not DFT (130 atoms): 100 s on one shared H100.", "relaxations with a learned potential, and not DFT, 2 runs (130 to 138 atoms): 1 s each on one shared H100.", "rev-vdW-DF2 relaxation of a slab in our DFT code, 8 runs (130 to 138 atoms): 118 to 781 s each on 16 vCPUs (AMD EPYC, Intel Xeon).", "rev-vdW-DF2 single point on a slab in our DFT code, with a search for lower electronic states, 4 runs (130 to 138 atoms): 117 to 2,584 s each on 16 vCPUs (AMD EPYC, Intel Xeon).", "a search for a fragment's poses with the learned potential PET-MAD (108 atoms): 732 s on 16 vCPUs (AMD EPYC).", "a search for a fragment's poses among spectators with the learned potential PET-MAD (138 atoms): 548 s on 16 vCPUs (AMD EPYC).", "r²SCAN+rVV10 single point on a slab in our DFT code, with a search for lower electronic states, 2 runs (130 to 138 atoms): 287 to 1,529 s each on 16 vCPUs (AMD EPYC, Intel Xeon).", "optB88-vdW single point on a slab in our DFT code, with a search for lower electronic states, 2 runs (130 to 138 atoms): 89 to 119 s each on 16 vCPUs (AMD EPYC).", "RPBE single point on a slab in our DFT code, with a search for lower electronic states, 2 runs (130 to 138 atoms): 79 to 93 s each on 16 vCPUs (AMD EPYC).", "rev-vdW-DF2 force constants of an adsorbate by finite differences in our DFT code, 2 runs (138 atoms): 781 to 2,238 s each on 16 vCPUs (AMD EPYC, Intel Xeon)."]}